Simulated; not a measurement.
{"formula": "Cs2CrRhS4", "space_group": "C2/c", "property": "refractive index and optical absorption", "method": {"name": "r²SCAN+rVV10 by independent particles, moved to HSE06's gap, without excitons, local fields, phonons or spin–orbit coupling", "program": "dft", "known_error": "We have no test on magnets, and in our tests on 54 other crystals with direct gaps over 1.2 eV, it missed the refractive index measured below the gap by 3% on average."}, "notes": ["HSE06 can open a false gap in a magnetic chalcogenide, pnictide or intermetallic compound of V, Cr, Fe, Co or Ni that is really a metal, or make a real gap far too wide: in one of our tests three times the measured one.", "The onsets share the error of HSE06's gap. In our tests on 44 magnetic insulators of 3d metals, HSE06 missed the measured gap, mostly an edge of absorption, by 0.7 eV on average, and was usually too wide.", "The remaining notes are on the crystal's structure and ground state.", "r²SCAN+rVV10 can choose the wrong magnetic order, or give one to a crystal that really has none."], "caution": "Some of these results are doubtful; see the notes after them.", "values": {"refractive_index_at_long_wavelengths": 2.85, "electronic_permittivity": 8.3, "refractive_index_at_589_nm": 2.84, "refractive_index_at_589_nm_by_polarisation": {"at 18° from c": 2.2, "at 46° from a": 2.41, "at 8° from b": 3.89}, "birefringence_at_long_wavelengths": 0.995, "birefringence_at_589_nm": 1.682, "abbe_number": null, "onset_of_direct_absorption_at_1_per_μm_eV": 1.0, "onset_above_band_gap_eV": 0.02, "onset_of_direct_absorption_at_10_per_μm_eV": 1.19, "direct_absorption_at_589_nm_per_μm": 17, "efficiency_of_an_ideal_solar_cell_0.5_μm_thick_by_direct_absorption_percent": 30.6}, "structure": {"cell": {"a": 13.443, "b": 5.427, "c": 13.664, "beta": 117.81}, "sites": [["Cs", "8f", 0.1614, 0.2315, 0.0791], ["Cr", "4e", 0, 0.4953, 0.25], ["Rh", "4e", 0, 0.9995, 0.25], ["S", "8f", 0.0813, 0.2737, 0.6802], ["S", "8f", 0.1227, 0.2733, 0.3776]], "relaxed_in": "r²SCAN+rVV10", "starting_structure": "a calculated one from the Alexandria database"}, "ground_state": {"method": "r²SCAN+rVV10", "program": "dft", "energy_above_hull_meV_per_atom": 105, "magnetic_order": "antiferromagnetic"}, "notes_on_the_results": {"notes": ["Every transition is moved up by 0.75 eV, which makes the least direct gap 0.98 eV, as in HSE06. That is also its band gap, to within 0.02 eV.", "The transition across r²SCAN+rVV10's least direct gap is forbidden or nearly so: its Kane energy 2|p|²/m is under 0.01 eV. The first transition at that point whose mean Kane energy is 1 eV or more lies 2.76 eV higher.", "The polarisations' onsets lie close together: their spread, from where one reaches 1 per μm to where all do, is 0.05 eV.", "Up to 8 eV, the mean ε₂, smoothed by 0.1 eV, has peaks of 7.1 at 1.5 eV, 5.4 at 2.3 eV, 6.4 at 3.8 eV and 6.1 at 6.2 eV.", "Light of 589 nm lies above the direct gap, so the index there is the real part of a complex one, which we haven't tested and which can change fast with the wavelength. The mean index doesn't rise from 656 nm to 486, where it is 2.56 and 2.52, so it has no Abbe number.", "The mean indices, the absorption, its onsets and the efficiency are from n and k averaged over the three principal polarisations, whose permittivities are the eigenvalues of the complex tensor. The electronic permittivity is the mean of those eigenvalues in the static limit, and so needn't be the mean index squared. At 589 nm the three polarisations have indices of 2.21, 2.41 and 3.88, and coefficients 4πk/λ of 4.4, 10 and 38 per μm. Where the polarisations differ much, a real film or powder can be far from their mean, depending on its grains' size and orientation.", "Sunlight (AM1.5G) offers 49.6 mA/cm² above the band gap of 0.97 eV, of which a film 500 nm thick on a mirror, with no reflection at its front, absorbs 48.5. With only the radiative loss of a perfect absorber with that gap, a film's efficiency would be 30.6%. That is as uncertain as the absorption near the edge.", "The shift exceeds the gap that it corrects, so the strength of the absorption near the edge is uncertain. Where that absorption is strong, the index is uncertain too, even at long wavelengths. In a magnet one shift for all transitions is crude, and those within an ion's own shell, which colour many such crystals, are missing.", "The remaining notes are on the crystal's structure and ground state.", "The crystal's relaxation began in space group Fddd with 16 atoms in the primitive cell, and didn't keep that symmetry.", "Calculated moments can open a gap as narrow as this crystal's in one that is really a metal, as r²SCAN's do in TaSe₂, though a real gap may also be wider."]}, "run_times": {"this_property": ["HSE06 single point with band energies, 3 runs (32 atoms, 6 k-points, spin-polarised): from 2.3 min (bands at 7 k-points) to 3.5 min (bands at 10 k-points) on 32 vCPUs (Intel Xeon), summing to 8.4 min.", "PBEsol+U single point, 2 runs (32 atoms, 4 k-points, spin-polarised): 24 to 34 s each on 4 vCPUs (Intel Xeon).", "PBEsol+U search for the lowest filling of the orbitals (32 atoms, 4 k-points, spin-polarised, light settings): 1.7 min on 4 vCPUs (Intel Xeon).", "r²SCAN+rVV10 single point with independent-particle optics (32 atoms, 120 k-points, 343 bands, k·p interpolation between the k-points, spin-polarised): 5.0 min on 16 vCPUs (AMD EPYC).", "r²SCAN+rVV10 single point with independent-particle optics (32 atoms, 120 k-points, 1 k-point for the optics, 81 empty bands, spin-polarised): 3.0 min on 16 vCPUs (AMD EPYC).", "Together these used 6.8 vCPU-hours."]}}